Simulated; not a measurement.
{"formula": "Sr2MgPt3Ge4", "space_group": "P-4m2", "property": "relaxed structure and formation energy", "method": {"name": "r²SCAN", "program": "our DFT code", "known_error": "On alloys and other crystals with few anions or none in our tests, it missed measured formation enthalpies by 0.05 eV per atom and volumes by 1.5% on average. Its competing phases and elements may have used any of our builds. Put on one zero, their energies agreed within 0.13 meV per atom in nine of ten, but about one magnetic run in fifty ended in another state."}, "notes": ["A learned potential took the relaxation's first steps, and DFT finished it. No distortion of lower symmetry was looked for, except any that an order of spins or orbitals brings, so the crystal may be unstable against one.", "The values with spin–orbit coupling rest on a further run, with no atom moved. All the others leave it out. In our tests on six compounds, our DFT code and VASP differed by 0.01 eV per atom on average in the coupling's effect on the formation energy.", "The hull is built from a list of measured and predicted phases of these elements, in the same method. Most of those were relaxed by a learned potential and then loosely by DFT, which in a few left the potential's cell as it was.", "In our tests the cohesive energies of 22 transition metals missed by 0.4 eV per atom on average, and a compound carries its elements' errors in proportion.", "The states at the Fermi level are averaged over about 0.1 eV.", "A label such as Pt1 counts that element's sites, in the structure's order.", "The formation energy is relative to fcc Sr (ferromagnetic in r²SCAN, unlike the real metal; the moments lower that metal by about 8 meV per Sr atom), hcp Mg, fcc Pt and diamond Ge.", "Our list of phases has no other structure of this formula, so none was compared."], "values": {"formation_energy_eV_per_atom": -0.777, "energy_above_hull_meV_per_atom": 43, "cohesive_energy_eV_per_atom": 4.56, "band_gap_eV": 0.0, "states_at_fermi_level_per_eV_per_atom": 0.44, "unenhanced_sommerfeld_coefficient_mJ_per_K2_per_mol_of_atoms": 1.03, "density_g_per_cm3": 8.83, "volume_Å3_per_atom": 20.23, "magnetic_order": "none", "formation_energy_with_spin_orbit_eV_per_atom": -0.765, "band_gap_with_spin_orbit_eV": 0.0, "states_at_fermi_level_with_spin_orbit_per_eV_per_atom": 0.44, "dimensions_of_bonding": 3, "is_polar": false, "nearest_neighbours_Å": {"Pt–Ge": 2.52, "Mg–Ge": 2.66, "Sr–Ge": 3.32}, "neighbours": {"Sr": "8 Ge (4 at 3.32 and 4 at 3.38 Å), 6 Pt (4 at 3.37 and 2 at 3.47 Å) and 2 Mg at 3.47 Å", "Mg": "4 Ge at 2.66 Å, 4 Pt at 3.10 Å and 4 Sr at 3.47 Å", "Pt1": "4 Ge at 2.66 Å, 4 Mg at 3.10 Å and 4 Sr at 3.47 Å", "Pt2": "5 Ge (4 at 2.52 and 1 at 2.53 Å) and 4 Sr at 3.37 Å", "Ge1 and Ge2": "4 Pt at 2.52 Å, 4 Ge at 3.10 Å and 4 Sr at 3.38 Å", "Ge3": "3 Pt (1 at 2.53 and 2 at 2.66 Å), 2 Mg at 2.66 Å and 4 Sr at 3.32 Å"}, "shortest_distances_of_other_pairs_Å": {"Pt–Pt": 3.97}, "lowest_mixture_of_other_formulas": [{"formula": "SrMgPt2Ge2", "space_group": "P-3m1", "share_of_atoms": 0.6, "formation_energy_eV_per_atom": -0.841, "structure_is_from": "Alexandria"}, {"formula": "SrPtGe2", "space_group": "Cmcm", "share_of_atoms": 0.4, "formation_energy_eV_per_atom": -0.79, "structure_is_by_analogy": true}], "energy_above_that_mixture_meV_per_atom": 43}, "structure": {"cell": {"a": 4.385, "c": 10.521}, "sites": [["Sr", "2g", 0, 0.5, 0.256], ["Mg", "1a", 0, 0, 0], ["Pt", "1b", 0.5, 0.5, 0], ["Pt", "2g", 0, 0.5, 0.6175], ["Ge", "1c", 0.5, 0.5, 0.5], ["Ge", "1d", 0, 0, 0.5], ["Ge", "2g", 0, 0.5, 0.8576]], "relaxed_in": "r²SCAN", "before_relaxation": {"source": "a calculated one from the Alexandria database", "space_group": "P-4m2", "cell": {"a": 4.416, "c": 10.618}, "sites": [["Sr", "2g", 0, 0.5, 0.2554], ["Mg", "1a", 0, 0, 0], ["Pt", "1b", 0.5, 0.5, 0], ["Pt", "2g", 0, 0.5, 0.6191], ["Ge", "1c", 0.5, 0.5, 0.5], ["Ge", "1d", 0, 0, 0.5], ["Ge", "2g", 0, 0.5, 0.858]]}}, "notes_on_the_results": {"notes": ["No lower state came from starting with parallel spins."]}, "run_times": {"relaxation_and_ground_state": ["The learned potential PET-MAD, first guess at the structure, which DFT may not use (10 atoms): 9 s on 4 vCPUs (Intel Xeon).", "Our DFT code, r²SCAN single point, 5 runs (10 atoms): from 15 s (192 k-points, light settings) to 26 s (432 k-points) on 4 vCPUs (AMD EPYC), summing to 1.8 min.", "Our DFT code, r²SCAN relaxation (10 atoms, 196 k-points, 4 steps): 11 s on 16 vCPUs (AMD EPYC).", "Our DFT code, r²SCAN single point with band energies (10 atoms, 256 k-points, bands at 121 k-points): 16 s on 16 vCPUs (AMD EPYC).", "Our DFT code, r²SCAN single point with density of states (10 atoms, 147 k-points, 1,176-point k-mesh for the density of states): 14 s on 16 vCPUs (AMD EPYC).", "Our DFT code, r²SCAN+SOC single point with density of states (10 atoms, 147 k-points, 1,176-point k-mesh for the density of states): 37 s on 16 vCPUs (AMD EPYC).", "Together these used 29 vCPU-minutes."]}}